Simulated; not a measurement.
{"material": "amorphous Ti₄₈La₃₂Nb₂₀ oxide", "family": "optical oxide films and glasses", "design": {"base": "Ti", "second": "Nb", "second_percent": 20, "third": "La", "third_percent": 32, "fourth": null, "fourth_percent": 0}, "nominal_atomic_percent": {"La": 10.88, "Nb": 6.8, "O": 65.99, "Ti": 16.33}, "method": "One cell of this glass, which learned potentials quenched from the melt and DFT then relaxed. One cell's values scatter about the glass's. Springs kept the hot anions from pairing. So fast a quench leaves more disorder than a real glass has, and the composition may really crystallise or unmix. VASP then calculated the cells in r²SCAN+rVV10 at one k-point, without spin. A cell counts as relaxed if no force is over 0.15 eV/Å. A learned potential proposes how the ions follow a strain or a field, and directions in which it slides are pinned. That can leave one cell's modulus a fifth too high. The moduli are Voigt's averages, an upper bound. Neighbours are counted within 1.32 times the cation's usual distance to its three nearest anions, and their means are over the cations. The mean bond length averages each kind of bond's median. The formation energy is from the elements' crystals and molecules, whose runs had their own cutoff and k-meshes, with no correction. The electrons' responses are plain r²SCAN's. The spectrum is of independent electrons on a finer mesh, with the empty bands raised by HSE06's shift. Tauc's line is fitted where α is 30,000 to 200,000 per cm, and no gap is given where it ends well below the cells' lowest transitions. The index is at 633 nm, from ε∞ in a finite field, with that spectrum's dispersion.", "check_against_measurements": {"summary": "Against measurements on dense films and bulk glasses of oxides and oxynitrides, this method's mean error, and its root-mean-square error in a change, were: density 1% low and 5% (45 cases); Young's modulus 18% low and 21% (29 cases); index 1% high and 3% (34 cases); dielectric constant κ 3% low and 37% (76 cases); Tauc gap 13% low and 23% (31 cases, and 1 with no value). Over amorphous materials of all sorts, they were 1% high and 2% for 50 bond lengths, and 1% high and 13% for 53 coordination numbers. No formation energy or thermal conductivity was compared.", "properties": {"density": {"bar": "met", "least_change_taken_as_resolved": "12%"}, "Young's modulus": {"bar": "missed, with an error in a change of 21% (23% among films), against a bar of 11% and 64% for predicting no change", "least_change_taken_as_resolved": "26%"}, "refractive index": {"bar": "missed, with an error in a change of 4.1% among films, against a bar of 3.5% and 19% for predicting no change", "least_change_taken_as_resolved": "7%"}, "dielectric constant κ": {"bar": "missed, with an error in a change of 37% (45% among films), against a bar of 15% and 90% for predicting no change", "least_change_taken_as_resolved": "57%"}, "Tauc gap": {"bar": "missed, with an error in a change of 23%, against a bar of 9% and 39% for predicting no change", "least_change_taken_as_resolved": "26%"}, "mean bond length": {"bar": "missed, with an error in a change of 2.7% among films, against a bar of 2% and 22% for predicting no change", "least_change_taken_as_resolved": "4%"}, "mean coordination number": {"bar": "missed, with an error in a change of 13% (15% among films), against a bar of 10% and 69% for predicting no change", "least_change_taken_as_resolved": "17%"}}}, "known_limit": "In the comparison with measurements, five of nine films with much La or Zr had a calculated κ of 1.6 to 1.8 times the measured one, though two of LaLuO₃ had a third too little. So a rise in κ that comes from adding either may not be real.", "atoms_in_the_cell": {"La": 11, "Nb": 7, "O": 66, "Ti": 16}, "density_g_per_cm3": 5.065, "mean_coordination": 6.206, "mean_bond_length_angstrom": 2.179, "formation_energy_ev_per_atom": -3.392, "failures": ["It gave no elastic constants. They came out unstable, which this method's noise can cause."], "structure_from_the_learned_potential": {"cubic_cell_side_angstrom": 10.993, "positions_angstrom": {"La": [[7.893, 2.144, 0.202], [8.442, 8.376, 3.754], [4.053, 2.992, 1.387], [5.065, 10.669, 10.797], [10.535, 6.042, 1.512], [0.041, 8.476, 9.201], [6.864, 0.096, 7.148], [1.39, 3.247, 4.734], [8.453, 2.939, 4.256], [1.074, 4.635, 9.088], [2.332, 9.747, 5.754]], "Nb": [[10.097, 10.827, 5.274], [5.692, 3.082, 8.78], [4.688, 1.287, 4.974], [3.121, 6.715, 0.072], [10.699, 1.135, 8.136], [0.086, 6.856, 5.909], [7.739, 8.585, 0.2]], "O": [[1.886, 8.853, 7.844], [4.359, 6.137, 5.224], [6.937, 6.6, 0.318], [4.43, 10.209, 8.474], [9.09, 7.26, 10.258], [5.203, 4.894, 7.545], [2.58, 4.059, 7.029], [2.996, 1.07, 0.339], [2.747, 5.067, 3.447], [5.693, 1.634, 0.823], [4.215, 7.735, 7.092], [0.836, 7.124, 3.134], [10.593, 3.915, 2.869], [3.713, 9.911, 1.816], [10.428, 1.63, 4.598], [4.014, 3.165, 4.4], [8.74, 4.458, 6.155], [0.457, 0.05, 6.753], [4.305, 7.888, 10.196], [10.946, 3.031, 7.426], [1.987, 7.126, 5.606], [6.094, 8.569, 3.893], [1.682, 1.519, 8.759], [9.481, 8.589, 1.418], [6.216, 8.918, 1.357], [0.159, 5.19, 5.242], [8.305, 10.588, 0.543], [1.235, 6.802, 10.812], [6.587, 4.108, 10.07], [3.688, 8.381, 4.158], [3.547, 7.2, 1.905], [9.54, 4.765, 9.009], [6.403, 4.258, 4.909], [2.679, 1.436, 5.96], [10.944, 9.031, 5.258], [2.868, 6.217, 8.724], [4.858, 2.034, 7.05], [6.359, 1.383, 9.249], [9.875, 1.544, 1.379], [7.227, 3.279, 7.536], [9.109, 8.891, 7.939], [0.158, 6.556, 7.729], [8.691, 4.756, 0.463], [8.349, 6.104, 2.812], [3.866, 2.968, 9.234], [4.014, 0.956, 3.23], [8.367, 10.14, 5.368], [10.856, 10.894, 9.609], [6.531, 8.842, 6.778], [0.553, 3.918, 0.3], [6.531, 1.459, 4.952], [4.702, 10.531, 5.635], [9.263, 2.076, 9.112], [9.649, 10.476, 3.243], [0.838, 10.77, 1.11], [9.188, 0.972, 6.847], [6.773, 6.714, 5.691], [2.385, 9.658, 10.141], [1.796, 2.213, 2.441], [9.174, 7.264, 5.727], [3.453, 4.964, 0.102], [6.997, 9.26, 9.72], [1.544, 10.749, 3.77], [5.41, 5.021, 2.39], [7.542, 6.234, 8.143], [7.493, 3.408, 2.25]], "Ti": [[3.056, 2.315, 7.552], [2.379, 0.28, 2.378], [1.674, 0.222, 10.397], [5.395, 7.936, 5.518], [6.97, 4.987, 6.468], [4.756, 4.759, 4.079], [9.929, 10.543, 1.509], [0.209, 2.785, 1.652], [4.676, 8.618, 2.543], [8.013, 7.769, 7.151], [8.022, 5.755, 9.979], [2.46, 6.825, 3.758], [3.692, 5.832, 7.164], [7.264, 5.178, 1.764], [9.154, 3.531, 7.817], [3.545, 8.706, 8.62]]}}, "structure_relaxed_by_dft": {"cubic_cell_side_angstrom": 10.946, "positions_angstrom": {"La": [[7.859, 2.133, 0.201], [8.377, 8.325, 3.739], [4.034, 2.972, 1.45], [5.042, 10.636, 10.764], [10.478, 6.001, 1.496], [0.049, 8.444, 9.185], [6.855, 0.104, 7.161], [1.393, 3.22, 4.715], [8.426, 2.939, 4.208], [1.1, 4.585, 9.055], [2.331, 9.693, 5.734]], "Nb": [[10.067, 10.766, 5.249], [5.652, 3.095, 8.736], [4.695, 1.257, 4.951], [3.117, 6.664, 0.034], [10.653, 1.128, 8.105], [0.09, 6.816, 5.903], [7.709, 8.57, 0.179]], "O": [[1.871, 8.791, 7.814], [4.356, 6.142, 5.186], [6.897, 6.58, 0.301], [4.376, 10.232, 8.432], [9.028, 7.243, 10.2], [5.184, 4.889, 7.485], [2.591, 4.041, 6.941], [2.978, 1.08, 0.347], [2.74, 5.029, 3.446], [5.675, 1.622, 0.847], [4.176, 7.725, 7.056], [0.812, 7.086, 3.136], [10.555, 3.914, 2.849], [3.648, 9.833, 1.763], [10.399, 1.622, 4.582], [4.051, 3.109, 4.298], [8.712, 4.443, 6.113], [0.457, 0.024, 6.738], [4.304, 7.872, 10.137], [10.929, 3.006, 7.397], [2.004, 7.063, 5.593], [6.055, 8.559, 3.87], [1.681, 1.499, 8.73], [9.459, 8.554, 1.39], [6.189, 8.873, 1.349], [0.16, 5.151, 5.227], [8.268, 10.552, 0.541], [1.223, 6.749, 10.756], [6.535, 4.134, 10.022], [3.646, 8.362, 4.123], [3.527, 7.15, 1.876], [9.497, 4.734, 8.973], [6.383, 4.262, 4.88], [2.684, 1.403, 5.921], [10.917, 8.956, 5.251], [2.895, 6.161, 8.709], [4.853, 2.042, 7.005], [6.324, 1.404, 9.227], [9.787, 1.536, 1.454], [7.2, 3.29, 7.507], [9.081, 8.9, 7.919], [0.174, 6.512, 7.726], [8.651, 4.734, 0.457], [8.311, 6.078, 2.793], [3.819, 2.981, 9.173], [4.004, 0.877, 3.22], [8.35, 10.031, 5.402], [10.802, 10.857, 9.598], [6.478, 8.817, 6.809], [0.537, 3.849, 0.285], [6.536, 1.446, 4.919], [4.714, 10.451, 5.612], [9.206, 2.054, 9.06], [9.576, 10.413, 3.251], [0.826, 10.744, 1.116], [9.153, 0.983, 6.796], [6.749, 6.733, 5.649], [2.349, 9.583, 10.121], [1.795, 2.193, 2.455], [9.142, 7.215, 5.713], [3.429, 4.908, 0.118], [6.96, 9.282, 9.666], [1.483, 10.7, 3.771], [5.379, 5.047, 2.374], [7.522, 6.229, 8.091], [7.429, 3.404, 2.226]], "Ti": [[3.051, 2.295, 7.501], [2.364, 0.257, 2.391], [1.67, 0.223, 10.355], [5.367, 7.954, 5.505], [6.958, 4.997, 6.435], [4.743, 4.752, 4.056], [9.882, 10.492, 1.516], [0.206, 2.746, 1.659], [4.636, 8.572, 2.513], [7.991, 7.778, 7.114], [7.98, 5.725, 9.916], [2.443, 6.791, 3.738], [3.662, 5.82, 7.103], [7.218, 5.174, 1.734], [9.126, 3.513, 7.761], [3.535, 8.702, 8.589]]}}, "run_times": ["melt and quench on the learned potential PET-MAD-S 1.6 (with VASP's single points, to correct its pressure), 6 runs (100 to 103 atoms): 5,278 to 10,939 s each on 4 vCPUs (AMD EPYC, Intel Xeon).", "r²SCAN+rVV10 relaxation in VASP, 6 runs (100 to 103 atoms): 1,056 to 2,836 s each on 16 vCPUs (AMD EPYC, Intel Xeon).", "r²SCAN response to a field in VASP, 4 runs (100 to 103 atoms): 2,332 to 4,743 s each on 16 vCPUs (AMD EPYC, Intel Xeon).", "r²SCAN+rVV10 force constants in VASP, 4 runs (100 to 103 atoms): 990 to 1,587 s each on 16 vCPUs (AMD EPYC).", "r²SCAN+rVV10 elastic constants in VASP, 5 runs (100 to 103 atoms): 1,366 to 3,740 s each on 16 vCPUs (AMD EPYC, Intel Xeon).", "HSE06 levels in VASP, 4 runs (100 to 103 atoms): 352 to 625 s each on 16 vCPUs (AMD EPYC, Intel Xeon).", "r²SCAN optical spectrum in VASP, 4 runs (100 to 103 atoms): 1,161 to 1,531 s each on 16 vCPUs (AMD EPYC).", "r²SCAN response to a field in VASP (again, by damped steps, as the Born charges had missed their sum rule) (103 atoms): 7,675 s on 16 vCPUs (AMD EPYC).", "r²SCAN+rVV10 elastic constants in VASP, with no result: 2,805 s on 16 vCPUs (AMD EPYC)."]}